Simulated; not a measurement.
{"formula": "Hf3ZrO8", "space_group": "I-42m", "property": "doping limits", "method": {"name": "r²SCAN supercells of the charged native defects, at one k-point, corrected for their size, and set against HSE06's band edges, with the energies of some that come near setting a limit from a larger supercell of 144 atoms", "program": "VASP 6.6.1, with our DFT code for the band edges and the permittivity, and pydefect 0.10.1 for the correction", "known_error": "Where two crystals' limits differed by 0.75 eV or more, the one with the lower value had reached the higher measured carrier density in 26 of 26 p-type pairs, mostly against three oxides, and 36 of 47 n-type ones, and in wide gaps the limits can be too hopeful by 0.7 eV or more."}, "notes": ["The limits are from vacancies of Hf, Zr and O; interstitial Hf, Zr and O; the antisites O on Hf, O on Zr, Hf on O and Zr on O. Net charges are in brackets, with any spin. With its electrons paired, each is taken at its usual charges, or, if it has none, at growing charges of both signs, up to one that is too great for it, and beyond 4 only as far as its ions' full charges lead. Unpaired electrons are tried where one of those states has a level for them. A listed state needn't be the defect's stable one anywhere in the gap, and at a high charge may include carriers that the host traps beside it. The supercell has 60 atoms, and its images lie 9.6 Å apart. There, at one mean-value k-point, away from Γ, VASP relaxed 100 defect structures with PBEsol, and then, with r²SCAN, each defect's best at each charge that it held. A relaxation stops, often at its first step in the second functional, once it is predicted to gain under 4 meV more in the first or 8 meV in the second, and that gain is counted. One that runs out of steps may have up to 50 meV left. The size correction (after Kumagai and Oba) uses a static permittivity of 17 to 129 by axis.", "A limit is the Fermi level at which the first of these native defects costs nothing, and says nothing of whether a dopant dissolves or is shallow.", "The remaining notes are on the crystal's structure and ground state.", "The gap in r²SCAN is typically 20 to 30% too narrow, by our tests."], "structure": {"cell": {"a": 5.067, "c": 10.419}, "sites": [["Hf", "2a", 0, 0, 0], ["Hf", "4d", 0, 0.5, 0.25], ["Zr", "2b", 0, 0, 0.5], ["O", "8i", 0.2487, 0.2487, 0.0985], ["O", "8i", 0.2498, 0.2498, 0.3478]], "relaxed_in": "r²SCAN", "starting_structure": "an ordered model of a disordered alloy, made by putting other elements into a structure from the Materials Project or the Crystallography Open Database and relaxing it with the learned potential PET-OMat"}, "values": {"host_band_gap_eV": 6.15, "p_type_limit_above_valence_band_eV": 1.88, "n_type_limit_below_conduction_band_eV": null, "growth_for_these_limits": "the best for each doping"}, "ground_state": {"method": "r²SCAN", "program": "our DFT code", "energy_above_hull_meV_per_atom": 43, "magnetic_order": "none"}, "notes_on_the_results": {"notes": ["Aligned by the mean electrostatic potential, HSE06's valence-band top lies 0.68 eV below r²SCAN's, and its conduction-band bottom 0.45 eV above r²SCAN's, whose gap is 5.02 eV with the supercell's settings. These values leave out spin–orbit coupling, which hardly changes the ground state's gap. HSE06 can make a gap this wide too narrow, and both limits too hopeful. In our tests the limits were up to 0.7 eV too hopeful in main-group oxides and nitrides, and the gaps fell shortest in salts, while those of titanates and a tantalate were about right. The chemical potentials are bounded by the crystal's competing phases, calculated in our DFT code with r²SCAN at 0 K, and by O₂ at 1000 K and 1 bar, with free energies from CODATA and the NIST-JANAF tables. Any lower form of its own formula is ignored. These energies put the crystal 43 meV per atom above its competing phases of other formulas, so it is taken as level with them, which narrows the chemical potentials' range or fixes them.", "With r²SCAN, VASP also relaxed the defects that come within 0.2 eV of setting the p-type limit in a larger supercell, of 144 atoms whose images lie 11.9 Å apart, and corrected them likewise. That changed their energies by −0.03 eV for the O vacancy (2+). The results include those changes, while the structures and the other defects' energies are the first cell's. The first cell alone gave a p-type limit of 1.87 eV. In our tests, doubling the cell once more moved such defects' pinning levels by 0.03 eV on average, either way, and by 0.16 at most.", "p-type limit: 1.88 eV, counted from the valence-band top into the gap. With the Fermi level there, the O vacancy (2+) costs nothing. This is with chemical potentials, counted from the elements at 0 K, of −9.21 eV for Hf, −9.03 eV for Zr and −1.10 eV for O, in equilibrium with O₂ gas at 1000 K and 1 bar, solid HfO₂ from the Materials Project and solid ZrO₂ from the Materials Project.", "In that growth, with the Fermi level at the valence-band top, the formation energies, in the order in which the donors would pin it, are −3.76 eV for the O vacancy (2+), −7.89 eV for Hf on O (6+), −7.41 eV for Zr on O (6+), −3.13 eV for interstitial Hf (4+), −3.77 eV for Hf on O (5+, spin 1/2), −3.48 eV for Zr on O (5+, spin 1/2), −2.78 eV for interstitial Zr (4+), 0.45 eV for Zr on O (4+), 0.49 eV for Hf on O (4+), 0.65 eV for interstitial Hf (3+, spin 1/2), 0.65 eV for interstitial Zr (3+, spin 1/2), 0.90 eV for the O vacancy (+, spin 1/2), 3.93 eV for O on Zr (3+, spin 1/2), 4.44 eV for Zr on O (3+, spin 1/2), 4.76 eV for Hf on O (3+, spin 1/2), 5.14 eV for O on Hf (2+), 5.96 eV for O on Zr (2+, spin 1), 8.55 eV for Zr on O (2+), 8.96 eV for Hf on O (2+), 6.00 eV for O on Hf (+, spin 1/2), 6.82 eV for O on Zr (+, spin 3/2), 13.22 eV for Zr on O (+, spin 1/2) and 13.79 eV for Hf on O (+, spin 1/2). Around the O vacancy (2+), its 3 nearest Hf (at first 2.06 to 2.39 Å away) move about 0.2 Å outwards, and its nearest Zr (at first 2.39 Å away) moves about 0.15 Å outwards.", "n-type limit: not settled, since the whole cell rearranged around the Hf vacancy (5−), one form of O on Hf (6−) and O on Zr (6−), which might pin first. The structures that did settle put it at 0.87 eV or more, counted from the conduction-band bottom into the gap. With the Fermi level at that value, the Zr vacancy (4−) costs nothing. This is with chemical potentials, counted from the elements at 0 K, of −0.57 eV for Hf, −0.39 eV for Zr and −5.42 eV for O, in equilibrium with solid HfO₂ from the Materials Project, solid ZrO₂ from the Materials Project and solid ZrO (structure by analogy). The limit depends on how stable solid ZrO really is, for which only a predicted structure was used.", "In that growth, with the Fermi level at the conduction-band bottom, the formation energies, in the order in which the acceptors would pin it, are −3.48 eV for the Zr vacancy (4−), −3.27 eV for the Hf vacancy (4−), 2.06 eV for O on Hf (6−), 2.47 eV for the Zr vacancy (3−, spin 1/2), 3.34 eV for O on Zr (4−), 2.64 eV for the Hf vacancy (3−, spin 1/2), 11.48 eV for O on Zr (2−), 11.52 eV for O on Hf (2−), 15.84 eV for O on Zr (−, spin 1/2) and 15.86 eV for O on Hf (−, spin 1/2). For interstitial O (2−), O on Hf (4−), O on Hf (3−), O on Hf (5−), O on Zr (3−), Hf on O (2−) and Zr on O (2−) there is only a rough estimate from PBEsol, by which each would pin the Fermi level later. Around the Zr vacancy (4−), its 8 nearest O (at first 2.07 to 2.39 Å away) move about 0.25 Å outwards.", "O on Hf (4+), O on Hf (3+), O on Zr (4+) and Hf on O (7+) are left out, since each doesn't hold that charge here, and takes electrons from the valence band or from distant atoms. O on Hf (7−), Hf on O (4−), Hf on O (3−) and Zr on O (4−) are left out, since each doesn't hold that charge here, and gives electrons to the conduction band or to distant atoms. Whether a defect holds a charge was tested only in PBEsol or r²SCAN, so a state that is left out might be held with the Fermi level between r²SCAN's band edge and HSE06's. A hole or an electron in a wide orbital that is made of a band's own states is taken to move with that band's edge from r²SCAN to HSE06. The formation energies above include that change, which is 0.68 eV for the Hf vacancy (3−, spin 1/2) and 0.68 eV for the Zr vacancy (3−, spin 1/2)."]}, "run_times": {"this_property": ["Our DFT code, HSE06 single point with band energies (12 atoms, 75 k-points, bands at 6 k-points): 74 s on 16 vCPUs (AMD EPYC).", "Our DFT code, r²SCAN single point with band energies (12 atoms, 147 k-points, bands at 4 k-points): 9 s on 4 vCPUs (AMD EPYC).", "Our DFT code, r²SCAN DFPT Γ-point phonons, permittivity and Born charges with their ground state (12 atoms, 75 k-points, further k-points of its own for the field's response): 20 s on 16 vCPUs (AMD EPYC).", "pydefect, finite-size charge corrections, 138 runs: 1 to 4 s each on 4 vCPUs, summing to 5.3 min.", "Its runs, timed or not, include those on the perfect crystal, and any on an element, but not those behind its hull of competing phases."]}}